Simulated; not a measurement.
{"formula": "Cs3NaAg2As2", "space_group": "Pm", "property": "band gap", "method": {"name": "HSE06, without phonons or spin–orbit coupling, but for the values that name the coupling", "program": "dft", "known_error": "In our tests on 80 compounds of Cu or Ag, HSE06 missed the measured gap by 0.35 eV on average, and was usually too narrow."}, "notes": ["HSE06's band edges were sought on its k-mesh, at points where the ground state's bands lie at or near their edges, and where its own levels pointed to a narrower gap. So a place that symmetry doesn't fix is usually taken from those bands, and is only rough.", "Coordinates of k are in the reciprocal axes of the conventional cell."], "structure": {"cell": {"a": 6.797, "b": 6.007, "c": 6.752, "beta": 102.89}, "sites": [["Cs", "1a", 0, 0, 0], ["Cs", "1a", 0.3332, 0, 0.642], ["Cs", "1b", 0.628, 0.5, 0.9103], ["Na", "1b", 0.352, 0.5, 0.3173], ["Ag", "2c", 0.7926, 0.2443, 0.434], ["As", "1a", 0.5326, 0, 0.2014], ["As", "1b", 0.0629, 0.5, 0.6246]], "relaxed_in": "r²SCAN+rVV10", "starting_structure": "a calculated one from the Open Quantum Materials Database"}, "values": {"band_gap_eV": 1.45, "gap_type": "indirect", "valence_top_at": "near k = (0, 0.13, 0)", "conduction_bottom_at": "Γ", "least_direct_gap_eV": 1.52, "least_direct_gap_at": "Γ", "band_gap_with_spin_orbit_eV": 1.42}, "ground_state": {"method": "r²SCAN+rVV10", "program": "dft", "energy_above_hull_meV_per_atom": 51, "band_gap_eV": 1.13, "magnetic_order": "none"}, "notes_on_the_results": {"notes": ["At their nearest, the two edges' k-points lie 0.14 Å⁻¹ apart.", "The gap with spin–orbit coupling is HSE06's, less the 0.03 eV that the coupling takes from the gap in r²SCAN on this structure."]}, "run_times": {"this_property": ["HSE06 single point with band energies (8 atoms, 75 k-points, bands at 8 k-points): 41 s on 16 vCPUs (Intel Xeon).", "r²SCAN single point, 2 runs (8 atoms): 14 s (36 k-points) and 30 s (150 k-points) on 4 vCPUs (Intel Xeon).", "r²SCAN single point with band energies, 2 runs (8 atoms, 36 k-points): 9 s (bands at 14 k-points) and 17 s (bands at 99 k-points) on 4 vCPUs (AMD EPYC).", "r²SCAN+SOC single point with band energies (8 atoms, 36 k-points, with a search for the band edges over many further k-points): 39 s on 16 vCPUs (Intel Xeon).", "Together these used 26 vCPU-minutes.", "Of these, the runs added for a study of the band edges with spin–orbit coupling (methods run: r²SCAN, r²SCAN+SOC) used 15 vCPU-minutes.", "A calculation may also rest on runs that weren't added for it."]}}